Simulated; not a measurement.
{"series": "on hydroxylated monoclinic HfO₂(-111), with 2.3 terminal OH and 2.3 bridging OH per nm²: a precursor of Si binds at O–H and loses NEt₂ as HNEt₂", "what_changes": "the rest of the precursor", "about": "These values are gathered from the members' own records, and the series may have further members that aren't given here. A pair of members is compared in the methods that have both. The methods disagree on it if two put it in opposite orders, each by more than any stated margin, and it's otherwise too close to tell if one is within that margin. Signs are counted likewise. A percentage is null where the mean size is within the margin. Agreement between methods doesn't show that they're right.", "quantities": [{"quantity": "the barrier from the lowest earlier minimum on the surface to the saddle, in eV", "methods_and_checks": ["Plane-wave PAW DFT on slabs in the DFT code, with no zero-point terms. A learned potential proposed the structures, r²SCAN+rVV10 converged them, and any other method is a single point on those. This sort of step missed our check against measurements. Against 4 measured apparent activation energies, of silanes with silica's OH and of water with Al–CH₃, with zero-point terms added, r²SCAN+rVV10 was off by 0.27 eV on average (31% of their mean size), and too low in 2. On the same structures the error was 0.26 eV (30%) in HSE06-D3(BJ), 0.28 eV (33%) in rev-vdW-DF2, 0.48 eV (56%) in RPBE. Of 5 differences over 0.3 eV between those cases, r²SCAN+rVV10 had the right sign in 3, and was off by 0.45 eV (55%) on average. One reference was measured in supercritical CO₂, and one is our slope through two measured rates. No barrier of a metal precursor, or on a nitride, was checked. As a rough test of energies, one molecule's ligand exchanges in r²SCAN+rVV10 released this share of a whole cycle's measured heat, which includes the film's condensation: 72% for Al₂O₃. RPBE has no dispersion term, so can put a state that dispersion binds, as it does a large adsorbed molecule, far too high. The methods' agreement is therefore also counted without it."], "members": [{"member": "SiH₂(NEt₂)₂", "note": "Its own record lists a doubt. Its largest rise ends at a product far above its lowest.", "r²SCAN+rVV10": 0.4, "HSE06-D3(BJ)": 0.4, "rev-vdW-DF2": 0.35, "RPBE": 0.55, "ωB97M-V": 0.38}, {"member": "SiMe₃(NEt₂)", "note": "Its own record lists a doubt.", "r²SCAN+rVV10": 0.79, "HSE06-D3(BJ)": 0.86, "rev-vdW-DF2": 0.82, "RPBE": 1.3, "ωB97M-V": 0.78}], "agreement": {"margin": 0.03, "all methods but RPBE": {"on_each_member's_sign": {"agree": 2, "disagree": 0}, "on_each_pair's_order": {"agree": 1, "disagree": 0}}, "all methods": {"on_each_member's_sign": {"agree": 2, "disagree": 0}, "on_each_pair's_order": {"agree": 1, "disagree": 0}}, "HSE06-D3(BJ) against r²SCAN+rVV10": {"on_each_member's_sign": {"agree": 2, "disagree": 0}, "on_each_pair's_order": {"agree": 1, "disagree": 0}, "mean_difference": 0.035, "mean_absolute_difference_as_percent_of_the_mean_size": 5.9, "mean_absolute_difference_in_changes_between_members_as_percent_of_their_mean_size": 17.9}, "rev-vdW-DF2 against r²SCAN+rVV10": {"on_each_member's_sign": {"agree": 2, "disagree": 0}, "on_each_pair's_order": {"agree": 1, "disagree": 0}, "mean_difference": -0.01, "mean_absolute_difference_as_percent_of_the_mean_size": 6.7, "mean_absolute_difference_in_changes_between_members_as_percent_of_their_mean_size": 20.5}, "ωB97M-V against r²SCAN+rVV10": {"on_each_member's_sign": {"agree": 2, "disagree": 0}, "on_each_pair's_order": {"agree": 1, "disagree": 0}, "mean_difference": -0.015, "mean_absolute_difference_as_percent_of_the_mean_size": 2.5, "mean_absolute_difference_in_changes_between_members_as_percent_of_their_mean_size": 2.6}, "RPBE against r²SCAN+rVV10": {"on_each_member's_sign": {"agree": 2, "disagree": 0}, "on_each_pair's_order": {"agree": 1, "disagree": 0}, "mean_difference": 0.33, "mean_absolute_difference_as_percent_of_the_mean_size": 55.5, "mean_absolute_difference_in_changes_between_members_as_percent_of_their_mean_size": 92.3}}}, {"quantity": "the largest rise on the whole way from the reactants to the products, any desorption included, in eV", "methods_and_checks": ["Plane-wave PAW DFT on slabs in the DFT code, with no zero-point terms. A learned potential proposed the structures, r²SCAN+rVV10 converged them, and any other method is a single point on those. This sort of step missed our check against measurements. Against 4 measured apparent activation energies, of silanes with silica's OH and of water with Al–CH₃, with zero-point terms added, r²SCAN+rVV10 was off by 0.27 eV on average (31% of their mean size), and too low in 2. On the same structures the error was 0.26 eV (30%) in HSE06-D3(BJ), 0.28 eV (33%) in rev-vdW-DF2, 0.48 eV (56%) in RPBE. Of 5 differences over 0.3 eV between those cases, r²SCAN+rVV10 had the right sign in 3, and was off by 0.45 eV (55%) on average. One reference was measured in supercritical CO₂, and one is our slope through two measured rates. No barrier of a metal precursor, or on a nitride, was checked. As a rough test of energies, one molecule's ligand exchanges in r²SCAN+rVV10 released this share of a whole cycle's measured heat, which includes the film's condensation: 72% for Al₂O₃. RPBE has no dispersion term, so can put a state that dispersion binds, as it does a large adsorbed molecule, far too high. The methods' agreement is therefore also counted without it."], "members": [{"member": "SiH₂(NEt₂)₂", "note": "Its own record lists a doubt. Its largest rise ends at a product far above its lowest.", "r²SCAN+rVV10": 1.05, "HSE06-D3(BJ)": 1.12, "rev-vdW-DF2": 0.89, "RPBE": 1.25, "ωB97M-V": 1.13}, {"member": "SiMe₃(NEt₂)", "note": "Its own record lists a doubt.", "r²SCAN+rVV10": 0.79, "HSE06-D3(BJ)": 0.86, "rev-vdW-DF2": 0.82, "RPBE": 1.82, "ωB97M-V": 0.78}], "agreement": {"margin": 0.03, "all methods but RPBE": {"on_each_member's_sign": {"agree": 2, "disagree": 0}, "on_each_pair's_order": {"agree": 1, "disagree": 0}}, "all methods": {"on_each_member's_sign": {"agree": 2, "disagree": 0}, "on_each_pair's_order": {"agree": 0, "disagree": 1}}, "HSE06-D3(BJ) against r²SCAN+rVV10": {"on_each_member's_sign": {"agree": 2, "disagree": 0}, "on_each_pair's_order": {"agree": 1, "disagree": 0}, "mean_difference": 0.07, "mean_absolute_difference_as_percent_of_the_mean_size": 7.6, "mean_absolute_difference_in_changes_between_members_as_percent_of_their_mean_size": 0.0}, "rev-vdW-DF2 against r²SCAN+rVV10": {"on_each_member's_sign": {"agree": 2, "disagree": 0}, "on_each_pair's_order": {"agree": 1, "disagree": 0}, "mean_difference": -0.065, "mean_absolute_difference_as_percent_of_the_mean_size": 10.3, "mean_absolute_difference_in_changes_between_members_as_percent_of_their_mean_size": 73.1}, "ωB97M-V against r²SCAN+rVV10": {"on_each_member's_sign": {"agree": 2, "disagree": 0}, "on_each_pair's_order": {"agree": 1, "disagree": 0}, "mean_difference": 0.035, "mean_absolute_difference_as_percent_of_the_mean_size": 4.9, "mean_absolute_difference_in_changes_between_members_as_percent_of_their_mean_size": 34.6}, "RPBE against r²SCAN+rVV10": {"on_each_member's_sign": {"agree": 2, "disagree": 0}, "on_each_pair's_order": {"agree": 0, "disagree": 1}, "mean_difference": 0.615, "mean_absolute_difference_as_percent_of_the_mean_size": 66.8, "mean_absolute_difference_in_changes_between_members_as_percent_of_their_mean_size": 319.2}}}, {"quantity": "the saddle's energy from the gas, in eV", "methods_and_checks": ["Plane-wave PAW DFT on slabs in the DFT code, with no zero-point terms. A learned potential proposed the structures, r²SCAN+rVV10 converged them, and any other method is a single point on those. This sort of step missed our check against measurements. Against 4 measured apparent activation energies, of silanes with silica's OH and of water with Al–CH₃, with zero-point terms added, r²SCAN+rVV10 was off by 0.27 eV on average (31% of their mean size), and too low in 2. On the same structures the error was 0.26 eV (30%) in HSE06-D3(BJ), 0.28 eV (33%) in rev-vdW-DF2, 0.48 eV (56%) in RPBE. Of 5 differences over 0.3 eV between those cases, r²SCAN+rVV10 had the right sign in 3, and was off by 0.45 eV (55%) on average. One reference was measured in supercritical CO₂, and one is our slope through two measured rates. No barrier of a metal precursor, or on a nitride, was checked. As a rough test of energies, one molecule's ligand exchanges in r²SCAN+rVV10 released this share of a whole cycle's measured heat, which includes the film's condensation: 72% for Al₂O₃. RPBE has no dispersion term, so can put a state that dispersion binds, as it does a large adsorbed molecule, far too high. The methods' agreement is therefore also counted without it."], "members": [{"member": "SiH₂(NEt₂)₂", "note": "Its own record lists a doubt. Its largest rise ends at a product far above its lowest.", "r²SCAN+rVV10": -0.91, "HSE06-D3(BJ)": -1.12, "rev-vdW-DF2": -0.68, "RPBE": 1.25, "ωB97M-V": -0.98}, {"member": "SiMe₃(NEt₂)", "note": "Its own record lists a doubt.", "r²SCAN+rVV10": -0.27, "HSE06-D3(BJ)": -0.34, "rev-vdW-DF2": -0.04, "RPBE": 1.82, "ωB97M-V": -0.32}], "agreement": {"margin": 0.03, "all methods but RPBE": {"on_each_member's_sign": {"agree": 2, "disagree": 0}, "on_each_pair's_order": {"agree": 1, "disagree": 0}}, "all methods": {"on_each_member's_sign": {"agree": 0, "disagree": 2}, "on_each_pair's_order": {"agree": 1, "disagree": 0}}, "HSE06-D3(BJ) against r²SCAN+rVV10": {"on_each_member's_sign": {"agree": 2, "disagree": 0}, "on_each_pair's_order": {"agree": 1, "disagree": 0}, "mean_difference": -0.14, "mean_absolute_difference_as_percent_of_the_mean_size": 23.7, "mean_absolute_difference_in_changes_between_members_as_percent_of_their_mean_size": 21.9}, "rev-vdW-DF2 against r²SCAN+rVV10": {"on_each_member's_sign": {"agree": 2, "disagree": 0}, "on_each_pair's_order": {"agree": 1, "disagree": 0}, "mean_difference": 0.23, "mean_absolute_difference_as_percent_of_the_mean_size": 39.0, "mean_absolute_difference_in_changes_between_members_as_percent_of_their_mean_size": 0.0}, "ωB97M-V against r²SCAN+rVV10": {"on_each_member's_sign": {"agree": 2, "disagree": 0}, "on_each_pair's_order": {"agree": 1, "disagree": 0}, "mean_difference": -0.06, "mean_absolute_difference_as_percent_of_the_mean_size": 10.2, "mean_absolute_difference_in_changes_between_members_as_percent_of_their_mean_size": 3.1}, "RPBE against r²SCAN+rVV10": {"on_each_member's_sign": {"agree": 0, "disagree": 2}, "on_each_pair's_order": {"agree": 1, "disagree": 0}, "mean_difference": 2.12, "mean_absolute_difference_as_percent_of_the_mean_size": 360.2, "mean_absolute_difference_in_changes_between_members_as_percent_of_their_mean_size": 10.9}}}, {"quantity": "the adsorption energy, in eV", "methods_and_checks": ["Plane-wave PAW DFT on slabs in the DFT code, with no zero-point terms. A learned potential proposed the structures, r²SCAN+rVV10 converged them, and any other method is a single point on those. This sort of step missed our check against measurements. Against 4 measured apparent activation energies, of silanes with silica's OH and of water with Al–CH₃, with zero-point terms added, r²SCAN+rVV10 was off by 0.27 eV on average (31% of their mean size), and too low in 2. On the same structures the error was 0.26 eV (30%) in HSE06-D3(BJ), 0.28 eV (33%) in rev-vdW-DF2, 0.48 eV (56%) in RPBE. Of 5 differences over 0.3 eV between those cases, r²SCAN+rVV10 had the right sign in 3, and was off by 0.45 eV (55%) on average. One reference was measured in supercritical CO₂, and one is our slope through two measured rates. No barrier of a metal precursor, or on a nitride, was checked. As a rough test of energies, one molecule's ligand exchanges in r²SCAN+rVV10 released this share of a whole cycle's measured heat, which includes the film's condensation: 72% for Al₂O₃. RPBE has no dispersion term, so can put a state that dispersion binds, as it does a large adsorbed molecule, far too high. The methods' agreement is therefore also counted without it."], "members": [{"member": "SiH₂(NEt₂)₂", "note": "Its own record lists a doubt. In its adsorbed state a bond of the surface's own has already changed. Its largest rise ends at a product far above its lowest.", "r²SCAN+rVV10": -1.31, "HSE06-D3(BJ)": -1.52, "rev-vdW-DF2": -1.03, "RPBE": 0.7, "ωB97M-V": -1.36}, {"member": "SiMe₃(NEt₂)", "note": "Its own record lists a doubt.", "r²SCAN+rVV10": -1.06, "HSE06-D3(BJ)": -1.2, "rev-vdW-DF2": -0.86, "RPBE": 0.52, "ωB97M-V": -1.1}], "agreement": {"margin": 0.03, "all methods but RPBE": {"on_each_member's_sign": {"agree": 2, "disagree": 0}, "on_each_pair's_order": {"agree": 1, "disagree": 0}}, "all methods": {"on_each_member's_sign": {"agree": 0, "disagree": 2}, "on_each_pair's_order": {"agree": 0, "disagree": 1}}, "HSE06-D3(BJ) against r²SCAN+rVV10": {"on_each_member's_sign": {"agree": 2, "disagree": 0}, "on_each_pair's_order": {"agree": 1, "disagree": 0}, "mean_difference": -0.175, "mean_absolute_difference_as_percent_of_the_mean_size": 14.8, "mean_absolute_difference_in_changes_between_members_as_percent_of_their_mean_size": 28.0}, "rev-vdW-DF2 against r²SCAN+rVV10": {"on_each_member's_sign": {"agree": 2, "disagree": 0}, "on_each_pair's_order": {"agree": 1, "disagree": 0}, "mean_difference": 0.24, "mean_absolute_difference_as_percent_of_the_mean_size": 20.3, "mean_absolute_difference_in_changes_between_members_as_percent_of_their_mean_size": 32.0}, "ωB97M-V against r²SCAN+rVV10": {"on_each_member's_sign": {"agree": 2, "disagree": 0}, "on_each_pair's_order": {"agree": 1, "disagree": 0}, "mean_difference": -0.045, "mean_absolute_difference_as_percent_of_the_mean_size": 3.8, "mean_absolute_difference_in_changes_between_members_as_percent_of_their_mean_size": 4.0}, "RPBE against r²SCAN+rVV10": {"on_each_member's_sign": {"agree": 0, "disagree": 2}, "on_each_pair's_order": {"agree": 0, "disagree": 1}, "mean_difference": 1.79, "mean_absolute_difference_as_percent_of_the_mean_size": 151.5, "mean_absolute_difference_in_changes_between_members_as_percent_of_their_mean_size": 172.0}}}, {"quantity": "the reaction energy, in eV", "methods_and_checks": ["Plane-wave PAW DFT on slabs in the DFT code, with no zero-point terms. A learned potential proposed the structures, r²SCAN+rVV10 converged them, and any other method is a single point on those. This sort of step missed our check against measurements. Against 4 measured apparent activation energies, of silanes with silica's OH and of water with Al–CH₃, with zero-point terms added, r²SCAN+rVV10 was off by 0.27 eV on average (31% of their mean size), and too low in 2. On the same structures the error was 0.26 eV (30%) in HSE06-D3(BJ), 0.28 eV (33%) in rev-vdW-DF2, 0.48 eV (56%) in RPBE. Of 5 differences over 0.3 eV between those cases, r²SCAN+rVV10 had the right sign in 3, and was off by 0.45 eV (55%) on average. One reference was measured in supercritical CO₂, and one is our slope through two measured rates. No barrier of a metal precursor, or on a nitride, was checked. As a rough test of energies, one molecule's ligand exchanges in r²SCAN+rVV10 released this share of a whole cycle's measured heat, which includes the film's condensation: 72% for Al₂O₃. RPBE has no dispersion term, so can put a state that dispersion binds, as it does a large adsorbed molecule, far too high. The methods' agreement is therefore also counted without it."], "members": [{"member": "SiH₂(NEt₂)₂", "note": "Its own record lists a doubt. Its largest rise ends at a product far above its lowest.", "r²SCAN+rVV10": -1.56, "HSE06-D3(BJ)": -1.71, "rev-vdW-DF2": -1.3, "RPBE": -0.32, "ωB97M-V": -1.62}, {"member": "SiMe₃(NEt₂)", "note": "Its own record lists a doubt.", "r²SCAN+rVV10": -1.16, "HSE06-D3(BJ)": -1.25, "rev-vdW-DF2": -1.0, "RPBE": -0.5, "ωB97M-V": -1.21}], "agreement": {"margin": 0.03, "all methods but RPBE": {"on_each_member's_sign": {"agree": 2, "disagree": 0}, "on_each_pair's_order": {"agree": 1, "disagree": 0}}, "all methods": {"on_each_member's_sign": {"agree": 2, "disagree": 0}, "on_each_pair's_order": {"agree": 0, "disagree": 1}}, "HSE06-D3(BJ) against r²SCAN+rVV10": {"on_each_member's_sign": {"agree": 2, "disagree": 0}, "on_each_pair's_order": {"agree": 1, "disagree": 0}, "mean_difference": -0.12, "mean_absolute_difference_as_percent_of_the_mean_size": 8.8, "mean_absolute_difference_in_changes_between_members_as_percent_of_their_mean_size": 15.0}, "rev-vdW-DF2 against r²SCAN+rVV10": {"on_each_member's_sign": {"agree": 2, "disagree": 0}, "on_each_pair's_order": {"agree": 1, "disagree": 0}, "mean_difference": 0.21, "mean_absolute_difference_as_percent_of_the_mean_size": 15.4, "mean_absolute_difference_in_changes_between_members_as_percent_of_their_mean_size": 25.0}, "ωB97M-V against r²SCAN+rVV10": {"on_each_member's_sign": {"agree": 2, "disagree": 0}, "on_each_pair's_order": {"agree": 1, "disagree": 0}, "mean_difference": -0.055, "mean_absolute_difference_as_percent_of_the_mean_size": 4.0, "mean_absolute_difference_in_changes_between_members_as_percent_of_their_mean_size": 2.5}, "RPBE against r²SCAN+rVV10": {"on_each_member's_sign": {"agree": 2, "disagree": 0}, "on_each_pair's_order": {"agree": 0, "disagree": 1}, "mean_difference": 0.95, "mean_absolute_difference_as_percent_of_the_mean_size": 69.9, "mean_absolute_difference_in_changes_between_members_as_percent_of_their_mean_size": 145.0}}}]}